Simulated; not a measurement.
{"formula": "Nb3Co3C", "space_group": "Fd-3m", "property": "magnetic ground state among collinear orders", "method": {"name": "r²SCAN", "program": "dft", "known_error": "On metals of V to Ni other than oxides and halides in our tests, it told rightly whether a magnet has a net moment or is an antiferromagnet in 82 of 96, made strong magnets' net moments 14% too large on average, and gave moments to 13 of 22 that have no magnetic order. Its competing phases and elements may have used one too. Put on one zero, their energies agreed within 0.13 meV per atom in nine of ten, but about one magnetic run in fifty ended in another state."}, "notes": ["The moments are spins alone, and a site's is that within a sphere whose radius is about 0.4 of its atom's shortest bond.", "A label such as Co1 counts that element's sites, in the structure's order.", "Moments that are too large can reverse the polarisation's sign, as they do in iron.", "r²SCAN puts the magnetic metals Cr, Fe and Co too low in energy beside many of their compounds, so one that has been made can seem unstable, most of all where that element is among its competing phases.", "In our tests r²SCAN made most magnetic metals' net moments too large, a few by over half. A weak moment can be several times too large, and even a large one may not be real."], "caution": "Some of these results are doubtful; see the notes after them.", "values": {"magnetic_order": "ferromagnetic", "kind_of_order_is_decided_in_this_method": true, "net_moment_μB_per_formula_unit": 4.38, "magnetisation_T": 0.56, "site_moments_μB": {"Nb": -0.05, "Co1": 1.76, "Co2": 1.75}, "spin_polarisation_at_fermi_level_percent": -5, "list_of_orders": [{"order": "parallel spins", "energy_meV_per_magnetic_atom": 0}, {"order": "spins opposed in 1/3 of the Co1–Co2 pairs at 2.42 Å, 2/3 of the Co1–Co1 pairs at 4.02 Å and 2/3 of the Co2–Co2 pairs at 4.17 Å", "energy_meV_per_magnetic_atom": 85}, {"order": "spins opposed in half of the Co1–Co2 pairs at 2.42 Å, none of the Co1–Co1 pairs at 4.02 Å and all of the Co2–Co2 pairs at 4.17 Å", "energy_meV_per_magnetic_atom": 90}, {"order": "spins opposed in all of the Co1–Co2 pairs at 2.42 Å, none of the Co1–Co1 pairs at 4.02 Å and none of the Co2–Co2 pairs at 4.17 Å (1.2 to 1.7 μB on Co)", "energy_meV_per_magnetic_atom": 151}]}, "structure": {"origin_choice": 2, "cell": {"a": 11.373}, "sites": [["Nb", "48f", 0.4322, 0.125, 0.125], ["Co", "16c", 0, 0, 0], ["Co", "32e", 0.2012, 0.2012, 0.2012], ["C", "16d", 0.5, 0.5, 0.5]], "relaxed_in": "r²SCAN", "starting_structure": "a calculated one from the Materials Project"}, "ground_state": {"method": "r²SCAN", "program": "dft", "energy_above_hull_meV_per_atom": 36}, "notes_on_the_results": {"notes": ["By their coarse meshes of k-points, the list's energies can be several meV off.", "The polarisation is averaged over about 0.1 eV, and is negative since it favours the minority spin.", "This is the lowest state found from ten collinear starts. The list's distances and energies, per Co, are from rougher runs with fewer k-points, on the structure relaxed from parallel spins. With the two compared states relaxed and with the full k-points, the best other state lies 53 meV per Co higher. The list leaves out further states, from +98 up."]}}